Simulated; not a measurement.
{"formula": "NaH3Se2O6", "space_group": "P2_1/c", "property": "an insulator's quasiparticle gap, as photoemission measures it", "method": {"name": "G₀W₀, starting from the crystal as relaxed in r²SCAN", "program": "dft", "settings": {"start": "r²SCAN"}, "as_run": ["G₀W₀ from r²SCAN, by the DFT code, on the structure that r²SCAN relaxed in the DFT code, with the screening's full dependence on frequency and without spin–orbit coupling or phonons."], "by_quantity": ["band gap, least direct gap: G₀W₀ from r²SCAN"], "in_general": "One step of many-body perturbation theory corrects a starting functional's band edges for screened exchange and correlation. Excitons, phonons and spin–orbit coupling, which usually lower absorption edges, are left out. Started from r²SCAN it averaged 0.1 eV above 24 simple solids' measured gaps, and started from HSE06 0.3, scattering by 0.2. From r²SCAN, shallow filled d levels left gaps too narrow, by 1.4 eV in CuCl and 0.5 in ZnO, probably partly because our basis is incomplete. The DFT code calculates the quasiparticle levels. Our own scripts extrapolate them in plane waves and k-points, interpolate the corrections onto the crystal's denser bands, and for heavy atoms may estimate spin–orbit coupling from its effect in r²SCAN.", "caveats": ["In the real crystal, each H lies in one of two places at random. Here a third of them lie midway between those places, and the rest in one of them."]}, "notes": ["G₀W₀ from r²SCAN, by the DFT code, on the structure that r²SCAN relaxed in the DFT code, with the screening's full dependence on frequency and without spin–orbit coupling or phonons."], "caution": "Some of these results are doubtful; see the notes after them.", "structure": {"cell": {"a": 5.804, "b": 4.853, "c": 11.564, "beta": 118.19}, "sites": [["Na", "2a", 0, 0, 0], ["H", "2b", 0.5, 0, 0], ["H", "4e", 0.2774, 0.0424, 0.6653], ["Se", "4e", 0.3274, 0.6195, 0.832], ["O", "4e", 0.1463, 0.7089, 0.1936], ["O", "4e", 0.332, 0.6741, 0.4531], ["O", "4e", 0.3519, 0.2099, 0.6415]], "relaxed_in": "r²SCAN", "starting_structure": "a calculated one from the Materials Cloud three-dimensional crystals database, as copied in the data set Massive Atomic Diversity"}, "values": {"band_gap_by_G₀W₀_from_r²SCAN_in_eV": 7.34, "least_direct_gap_by_G₀W₀_from_r²SCAN_in_eV": 7.49, "excess_of_the_least_direct_gap_over_the_band_gap_by_G₀W₀_from_r²SCAN_in_eV": 0.15}, "notes_on_the_results": {"notes": ["Band gap by G₀W₀: 7.34 eV, indirect, from the zone-boundary point k = (0, 0.5, 0.5) to a point near k = (0.5, 0.2, 0). The least direct gap is 7.49 eV, at a point near k = (0.5, 0.24, 0). Here k is in the reciprocal axes of the conventional cell.", "In r²SCAN, G₀W₀'s two edge states lie 4.75 eV apart. With bare exact exchange in place of r²SCAN's exchange and correlation they would lie 13.5 eV apart, so screening takes back 6.2 eV. The quasiparticles' weights Z are 0.79 at the top and 0.83 at the bottom.", "Convergence: 18 k-points, with the screening and the empty bands cut off at 100 eV, give an unconverged 6.99 eV. Extrapolating the mesh, from 8 and 18 points, changes that by +0.02 eV. Extrapolating the basis, by runs with harder PAW files and cutoffs of up to 260 eV on a coarser mesh, and by a remainder that is fitted to higher cutoffs in small cells, changes it by +0.33 eV. An edge lies between the mesh's points, where the correction is interpolated. The numerical error is about ±0.08 eV, mostly from the basis.", "Spin–orbit coupling changes r²SCAN's gap by under 0.02 eV."], "on_the_method": {"caveats": ["An edge lies between the mesh's points, where the correction is interpolated. The numerical error is about ±0.08 eV, mostly from the basis."], "uncertainty_of_the_calculation": {"band gap": "0.08 eV"}}}, "run_times": {"this_calculation": ["G₀W₀@r²SCAN quasiparticle energies with their ground state, 4 runs (24 atoms): from 14 s (2 k-points, 732 bands, 100 eV screening cutoff) to 44 s (2 k-points, 1,462 bands, 165 eV screening cutoff) on 4 vCPUs (AMD EPYC), summing to 1.9 min.", "G₀W₀@r²SCAN quasiparticle energies with their ground state, 2 runs (24 atoms): 15 s (18 k-points, 732 bands, 100 eV screening cutoff) and 29 s (2 k-points, 2,813 bands, 260 eV screening cutoff) on 16 vCPUs (AMD EPYC).", "r²SCAN single point with band energies, 2 runs (24 atoms, 36 k-points): 9 s (bands at 1 k-point) and 10 s (bands at 7 k-points) on 4 vCPUs (AMD EPYC).", "r²SCAN+SOC single point with band energies (24 atoms, 36 k-points, with a search for the band edges over many further k-points): 29 s on 16 vCPUs (AMD EPYC).", "Together these used 28 vCPU-minutes."]}}